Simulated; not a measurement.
{"step": "(Cp)* → cyclo[CCHCHCHCH]* + H*", "abbreviations": {"Cp": "cyclopentadienyl, C5H5"}, "face": "Ru(10-11)", "about": "Part of a network of reactions for the thermal atomic layer deposition of Ru on itself. The slab was cut from the crystal at rev-vdW-DF2's lattice (a = 2.711, c = 4.276 Å), and is 6.5 Å thick, with its lowest 50% of atoms held. In rev-vdW-DF2 its surface energy is 10% above that of the lowest face that was tried, (0001). In rev-vdW-DF2's tests of this slab with Cl, CO and an adatom, a finer k-mesh than the energies' moved an energy of adsorption by up to 0.02 eV (1.0%), a wider cell (where the site was the same) by 0.008 eV (0.4%), and more held layers by 0.09 eV (4.8%), where the percentages are of those energies' mean size.", "method": "Plane-wave PAW DFT in our DFT code. rev-vdW-DF2 made the structures and vibrations, from starts that learned potentials proposed, and r²SCAN+rVV10, optB88-vdW and RPBE are single points on those structures. optB88-vdW is close kin to rev-vdW-DF2, so their agreement shows little, and RPBE has no dispersion, so it binds large fragments too weakly. A star marks what is adsorbed. Each fragment is alone in its cell on a clean face, where a film that grows is crowded and rough. Energies are electronic, with no zero-point energy unless they say so. The slab is Ru56, with its lowest 28 atoms held, in a cell of 0.93 nm² by 22.5 Å, with a dipole correction. Its k-mesh is 2×2 shifted for structures and 3×3 for energies, which are extrapolated from a Gaussian smearing of 0.2 eV. Each energy had a search for lower electronic states. rev-vdW-DF2's also tested for a magnet, and the other methods have spin only where it found one. Wavenumbers are with the slab held still, so by the reduced mass the stretch of a bond to one of its atoms is too low, by up to about half where that atom is much the lighter. Reactants and products are each at their lowest found, and apart, from runs that aren't among those timed here. Atoms count as bonded within 1.22 times the sum of their covalent radii plus 0.1 Å, and hollows of different stacking aren't told apart.", "search": "The learned potential PET-MAD began 18 scans and 40 guesses with the bonds half made, and refined the lowest, which it also tried at 24 other places. Another learned potential climbed from 32 copies of the lowest tops. DFT tried 2 of the lowest paths, and a lower one may exist. Moves between sites and conformers are taken to be faster than the step. One calculator jumped between all these structures, which is the likely cause of any warning on its trajectory's energy.", "known_errors": ["Against 15 barriers of small molecules on Ru, Rh, Ir and NiAl, derived from measurements (three are those of functionals that match molecular beams, one of them RPBE), the mean absolute error was 0.41 eV (46% of the mean size) in rev-vdW-DF2, 0.50 (55%) in r²SCAN+rVV10, 0.35 (39%) in optB88-vdW and 0.16 (18%) in RPBE. On average rev-vdW-DF2 put the 7 from the gas 0.56 eV (77%) too low, the 5 splittings on the surface 0.29 eV (31%) too low and the 3 recombinations 0.28 eV (22%) too high. In rev-vdW-DF2, 29 differences between them of over 0.2 eV (0.87 on average) were 58% off, and 86% had the right sign. So rev-vdW-DF2 missed our pass mark (0.2 eV and 25%, with differences under 50% off and 85% right in sign). RPBE met it. Trends between faces are barely tested. No measured case had a halogen, a precursor or a large ligand, or was on Mo or a silicide.", "A random 162 steps were searched again on PET-MAD alone, about three times as hard and from another seed. In rev-vdW-DF2 its top was over 0.1 eV lower (about 14% of a typical barrier) in 24, and that much higher in 11. Only 10 of the lower ones were converged saddles that lead to the products, and those were at most 0.5 eV lower.", "As a test of the program alone, VASP made r²SCAN+rVV10 single points on the same structures for 1099 steps of smaller fragments without spin. Its barriers differed from our DFT code's by a mean 0.004 eV (0.6% of their mean size), and by at most 0.03."], "outcome": "The top is a saddle that was converged on DFT's forces, with a negative curvature along its mode. DFT relaxations from its two sides gave the structures before and after it. Those could stop at 0.05 eV/Å, so either may be a shelf and no true minimum.", "top_above_the_reactants_eV": {"rev-vdW-DF2": 0.65, "r²SCAN+rVV10": 0.68, "optB88-vdW": 0.69, "RPBE": 0.68, "range": "0.04 eV, 6% of their mean size (0.04 eV without RPBE)"}, "reaction_energy_eV": {"rev-vdW-DF2": 0.01, "r²SCAN+rVV10": -0.04, "optB88-vdW": 0.06, "RPBE": 0.04, "range": "0.10 eV, of values near zero (0.10 eV without RPBE)", "signs": "differ"}, "rates": {"about": "By transition-state theory, at kT/h over the highest in free energy of the top and the two sides, with no tunnelling, diffusion or count of equivalent paths. Where two fragments meet, a constant is per site, and is to be multiplied by both coverages. The adsorbate's atoms vibrate harmonically on a rigid slab, with imaginary modes and those under 50 cm⁻¹ raised to that, which understates the entropy of what is loosely bound.", "°C": [200, 300, 400], "forward": {"rev-vdW-DF2_zero_point_change_to_the_top_eV": -0.15, "rev-vdW-DF2_prefactor_over_the_top_at_300_°C_per_s": "8.8e+12", "log10_rate_constant_per_s": {"rev-vdW-DF2": [7.5, 8.5, 9.2], "r²SCAN+rVV10": [7.2, 8.2, 9.0], "optB88-vdW": [7.1, 8.2, 8.9], "RPBE": [7.2, 8.3, 9.0], "range": [0.4, 0.3, 0.3], "range_without_RPBE": [0.4, 0.3, 0.3]}}, "backward": {"rev-vdW-DF2_zero_point_change_to_the_top_eV": -0.03, "rev-vdW-DF2_prefactor_over_the_top_at_300_°C_per_s": "1.2e+13", "log10_rate_constant_per_s": {"rev-vdW-DF2": [6.4, 7.7, 8.5], "r²SCAN+rVV10": [5.7, 7.0, 8.0], "optB88-vdW": [6.6, 7.8, 8.6], "RPBE": [6.5, 7.7, 8.5], "range": [0.9, 0.8, 0.6], "range_without_RPBE": [0.9, 0.8, 0.6]}}}, "in_rev-vdW-DF2": {"apart": {"(Cp)*": "C to 1 Ru (×3); C to 2 Ru (×2)", "cyclo[CCHCHCHCH]*": "C to 2 Ru (×2); C to 1 Ru (×3)", "H*": "H to 3 Ru"}, "along_the_path": {"before": {"eV_against_the_top_on_the_structures_mesh": -0.64, "parting_C1–H2_Å": 1.12, "bonded": "C to 2 Ru (×2); C to 1 Ru (×3)"}, "top": {"eV_against_the_top_on_the_structures_mesh": 0.0, "parting_C1–H2_Å": 1.65, "bonded": "C to 2 Ru (×2); H to 1 Ru; C to 1 Ru (×3)"}, "after": {"eV_against_the_top_on_the_structures_mesh": -0.63, "parting_C1–H2_Å": 3.26, "bonded": "C to 2 Ru (×2); H to 3 Ru; C to 1 Ru (×3)"}}, "at_the_top": {"bonds_to_the_slab_Å": {"C1–Ru(s)": [2.06, 2.21], "H2–Ru(s)": [1.69], "C3–Ru(s)": [2.16], "C5–Ru(s)": [2.23], "C7–Ru(s)": [2.19], "C9–Ru(s)": [2.22, 2.34]}, "own_bonds_Å": {"C1–C3": 1.46, "C3–C5": 1.49, "C5–C7": 1.48, "C1–C9": 1.49, "C7–C9": 1.46}, "bader_charge_e": -0.65, "bader_charges_e": {"C1": -0.22, "C3": -0.13, "C5": -0.14, "C7": -0.12, "C9": -0.21}, "work_function_eV": {"clean": 5.2, "with_it": 4.49}, "d_band_centre_of_the_bonded_atoms_when_clean_eV": -1.38, "largest_move_of_a_slab_atom_Å": 0.17, "wavenumbers_cm-1": "884i 143 208 218 333 363 365 407 543 575 712 734 746 768 807 869 895 927 967 999 1094 1178 1206 1258 1277 1735 2768 3001 3073 3075", "structure_Å": "C1 0.00 0.00 1.43; H2 -1.44 0.70 1.84; C3 1.28 0.56 1.84; H4 1.41 1.54 2.30; C5 2.25 -0.56 2.02; H6 3.06 -0.48 2.76; C7 1.47 -1.81 1.90; H8 1.76 -2.71 2.44; C9 0.08 -1.48 1.59; H10 -0.75 -2.05 2.06; Ru(s) 1.17 0.70 -0.31; Ru(s) -1.46 0.70 0.16; Ru(s) 3.43 -0.65 0.12; Ru(s) 1.19 -2.07 -0.25; Ru(s) -1.54 -2.08 0.01"}}, "run_times": ["a search for a fragment's poses with the learned potential PET-MAD (66 atoms): 385 s on 16 vCPUs (AMD EPYC).", "a search for a step's saddles with the learned potential PET-MAD (66 atoms): 311 s on 16 vCPUs (AMD EPYC).", "rev-vdW-DF2 search for a saddle and its ends in our DFT code, with the learned potential PET-MAD choosing the steps (66 atoms): 331 s on 16 vCPUs (AMD EPYC).", "rev-vdW-DF2 relaxation of a slab in our DFT code (56 atoms): 27 s on 16 vCPUs (AMD EPYC).", "rev-vdW-DF2 single point on a slab in our DFT code, with a search for lower electronic states, 3 runs (56 to 66 atoms): 19 to 218 s each on 16 vCPUs (AMD EPYC).", "r²SCAN+rVV10 single point on a slab in our DFT code, with a search for lower electronic states, 2 runs (56 to 66 atoms): 134 to 210 s each on 16 vCPUs (AMD EPYC).", "optB88-vdW single point on a slab in our DFT code, with a search for lower electronic states, 2 runs (56 to 66 atoms): 45 to 77 s each on 16 vCPUs (AMD EPYC, Intel Xeon).", "RPBE single point on a slab in our DFT code, with a search for lower electronic states, 2 runs (56 to 66 atoms): 25 to 65 s each on 16 vCPUs (AMD EPYC, Intel Xeon).", "searches for saddles and their ends with a learned potential, and not DFT (66 atoms): 18 s on one shared H100.", "rev-vdW-DF2 force constants of an adsorbate by finite differences in our DFT code, 2 runs (66 atoms): 299 to 351 s each on 16 vCPUs (AMD EPYC)."]}